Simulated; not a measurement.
{"material": "amorphous SiO₂/largely crystalline HfO₂ with an oxide layer of 75% Zr and 25% Al", "family": "dipole layers between amorphous silica and largely crystalline hafnia", "design": {"dopant": "Zr", "codopant": "Al", "share": 25}, "added_cations_1e14_per_cm2": {"Al": 1.81, "Zr": 5.44}, "method": "Learned potentials made this structure. NEP89 quenched the two films, and PET-MAD relaxed them, and then, with every mass set to 25 u, melted the middle of the stack at 5000 K, held it at 3200 K for 4.5 ps, cooled it to 1400 K in 9 ps and then to 100 K, and relaxed it. r²SCAN at 500 eV (PAW, Γ point, dipole correction) then relaxed it for up to 12 steps, towards 0.12 eV/Å. Atoms tagged 0 stayed where the potentials put them, and those tagged 2 moved as one body. The undoped stacks' and crystalline oxides' values were calculated beforehand in the DFT code, with the same PAW files. A threshold shift is the vacuum step of a blank, which is the same stack with a layer of HfO₂, less this stack's.", "check_against_measurements": "This method missed its check: for six elements, differences between mean shifts were 0.32 V off, where 0.25 was allowed and predicting no change gives 0.44. That supports a large change's direction, and not its size. The other quantities are unchecked. Measured with Al alone, in other stacks: +40 mV for each 10¹⁴/cm² (Suarez-Segovia et al., IEEE Electron Device Letters), and +0.12 V for 0.56 nm of its oxide (Zheng et al., IEEE Transactions on Electron Devices, 2022). No measured shift was compared for Zr.", "limits": "There is no silicon channel, gate metal or fixed charge, and the layer was put at the interface by hand. The potentials have no explicit long-range electrostatics. PET-MAD's energies favour large dipoles more than r²SCAN's do, so it probably exaggerates differences between layers. The slab's free faces can set its gap. The melt's height is fixed by an assumed volume for each oxide, which the added thickness mostly repeats.", "note": "This is one small glass. Its step scatters from glass to glass by 0.6 to 1.2 V, depending on the layer, so only the mean of many is a prediction. A state's shares are as the DFT code divides it among the atoms, and another division would give other shares.", "zero_of_the_shifts": "The blank only adds HfO₂ to HfO₂, which should shift nothing, yet its vacuum step lies 0.26 ± 0.05 V from that of the stack with no layer, for an unknown cause. So the zero of these shifts is unsure by about that much, and those from the blank were mostly more negative than the measured ones. This layer's mean shift is negative from the blank and positive from the stack with no layer, so the calculation doesn't show which way it moves a threshold.", "threshold_shift_of_all_cells_V": {"mean": -0.049, "standard_error": 0.066, "cells": 128, "mean_from_the_stack_with_no_layer": 0.216}, "r2SCAN": {"vacuum_step_hafnia_less_silica_eV": -1.542, "slab_gap_eV": 4.565, "highest_filled_state_shares": {"O": 0.96, "Si": 0.0, "Hf": 0.04, "Zr": 0.0, "Al": 0.0}, "lowest_empty_state_shares": {"O": 0.4, "Si": 0.0, "Hf": 0.59, "Zr": 0.01, "Al": 0.0}, "threshold_shift_V": 0.252, "largest_force_left_eV_per_angstrom": 0.116, "dopants": {"Al": {"effective_coordination_number": 3.93, "oxygen_bond_angstrom": 1.796, "share_of_its_oxygens_on_Si": 0.25, "share_of_its_oxygens_on_Hf": 0.62}, "Zr": {"effective_coordination_number": 4.93, "oxygen_bond_angstrom": 2.056, "share_of_its_oxygens_on_Si": 0.4, "share_of_its_oxygens_on_Hf": 0.52}}, "Si_O_Si_bridges": 38, "oxygens_on_one_Si": 21, "O_O_bonds": 0}, "structure_from_the_learned_potentials": {"cell_angstrom": [10.5, 10.5, 29.0], "elements": "O Si O Si O O O Si Si Si Si O O O O O O O Si O O O O O O O O Si Si O O O Si Si Si Si O O O O O Si O Si Si O O Si O O O Si Si Si O O Si O O O O O O O O O O Si Si O O Si O O O Hf Hf O O O O Hf Hf O O Hf O O O Hf Hf O Hf O O O O O O Hf Hf Hf O Hf Hf O O O O O O O O O Hf Hf Hf O O O O Hf Hf O O O Hf O O Hf O Hf Hf O Hf O O O O Hf O O O O Zr O Zr O O O O Zr O Al O O O Zr O O O O Al Zr Zr O O", "tags": "00011100100010000111001100100010110000110000111000011111110011111011111012211122112222122111112111222211121111111112222122222211112121212212222211111111111111111111111", "positions_angstrom": [[5.39, 8.342, 5.747], [2.246, 3.444, 5.831], [2.34, 6.485, 7.815], [3.452, 8.7, 10.795], [9.002, 5.311, 10.44], [3.406, 8.224, 12.328], [1.194, 2.421, 5.113], [0.856, 8.887, 6.329], [8.984, 4.132, 9.363], [4.861, 2.137, 6.445], [2.404, 6.354, 6.186], [0.125, 1.775, 7.438], [7.232, 5.518, 13.24], [1.341, 10.381, 5.892], [5.27, 7.155, 8.062], [6.27, 3.005, 6.457], [5.158, 4.375, 8.306], [2.76, 2.569, 12.486], [1.025, 0.298, 10.406], [5.554, 8.616, 16.032], [3.773, 2.955, 5.538], [7.704, 4.504, 8.341], [6.717, 9.651, 18.549], [0.708, 2.546, 13.975], [3.962, 6.274, 5.817], [1.108, 8.76, 7.927], [2.66, 7.572, 9.963], [6.443, 4.4, 7.31], [5.823, 9.786, 6.36], [7.312, 9.922, 5.772], [7.788, 0.118, 10.587], [1.628, 7.661, 5.591], [4.168, 9.245, 16.425], [3.744, 3.768, 11.947], [0.986, 2.712, 8.418], [5.941, 8.342, 8.918], [6.418, 5.698, 6.318], [5.719, 9.681, 7.989], [2.463, 10.008, 10.55], [9.017, 7.226, 12.023], [4.353, 1.982, 7.996], [0.433, 1.247, 5.935], [5.031, 0.62, 5.887], [8.786, 10.09, 6.324], [7.544, 0.402, 19.256], [4.989, 8.685, 10.225], [0.981, 8.671, 13.96], [1.553, 7.498, 8.828], [9.752, 8.802, 6.061], [9.444, 0.815, 5.473], [1.853, 4.984, 5.496], [1.572, 1.579, 12.996], [9.993, 6.476, 10.952], [1.92, 9.733, 14.729], [10.194, 9.909, 9.976], [0.643, 0.905, 11.872], [8.281, 6.732, 13.427], [3.639, 3.672, 10.305], [0.121, 3.906, 9.065], [8.699, 10.322, 7.94], [7.571, 8.402, 9.304], [3.105, 5.017, 12.808], [3.636, 3.174, 15.252], [0.134, 7.092, 9.566], [1.43, 1.621, 9.535], [2.088, 3.343, 7.43], [0.791, 6.145, 11.853], [8.591, 9.765, 9.463], [4.677, 3.084, 9.176], [8.609, 2.763, 10.117], [5.821, 2.325, 10.016], [5.295, 6.881, 6.461], [8.303, 8.173, 16.706], [7.798, 0.545, 23.883], [7.47, 9.295, 22.069], [4.875, 5.828, 19.694], [7.261, 9.277, 15.395], [0.842, 7.518, 20.226], [10.239, 0.55, 23.832], [4.941, 9.301, 21.873], [6.462, 0.786, 15.514], [2.173, 0.699, 18.249], [1.108, 4.045, 22.358], [2.547, 4.044, 23.885], [4.988, 7.55, 23.831], [8.944, 5.795, 23.458], [8.872, 4.036, 19.739], [7.798, 4.045, 23.887], [2.221, 2.295, 22.07], [9.9, 2.156, 19.798], [10.146, 9.305, 19.826], [7.736, 2.568, 13.142], [4.943, 2.142, 16.231], [6.157, 0.733, 20.218], [2.548, 0.544, 23.884], [3.807, 8.696, 17.917], [1.267, 10.474, 16.064], [0.847, 0.57, 20.214], [7.47, 2.296, 22.071], [3.692, 5.794, 23.459], [3.693, 9.294, 23.458], [6.358, 4.046, 22.359], [0.836, 4.014, 20.196], [9.958, 5.785, 19.755], [2.202, 7.427, 18.594], [2.22, 9.295, 22.07], [3.564, 4.035, 19.967], [3.585, 7.564, 20.049], [8.882, 7.596, 19.48], [1.202, 4.164, 16.438], [0.814, 2.214, 18.327], [6.114, 4.035, 20.148], [8.73, 0.312, 20.412], [5.798, 2.813, 17.911], [4.729, 2.436, 19.687], [1.107, 0.545, 22.359], [8.944, 2.296, 23.46], [10.239, 4.05, 23.828], [10.193, 2.302, 21.874], [9.315, 10.201, 18.18], [7.799, 7.545, 23.884], [1.108, 7.545, 22.356], [8.943, 9.295, 23.459], [2.548, 7.544, 23.882], [10.192, 9.304, 21.873], [10.191, 5.804, 21.873], [4.959, 9.209, 19.728], [0.886, 5.781, 18.372], [8.947, 0.048, 15.36], [2.07, 4.045, 18.478], [2.22, 5.794, 22.07], [10.146, 9.381, 16.629], [6.357, 7.545, 22.358], [3.665, 0.479, 19.593], [6.357, 0.544, 22.358], [6.456, 5.922, 18.268], [7.47, 5.794, 22.072], [10.239, 7.55, 23.829], [3.39, 5.764, 18.178], [3.693, 2.294, 23.46], [4.943, 2.301, 21.876], [4.988, 4.049, 23.831], [4.989, 0.547, 23.83], [4.941, 5.804, 21.875], [2.06, 3.978, 14.55], [3.134, 8.787, 15.271], [7.288, 1.902, 11.183], [3.951, 0.349, 16.648], [7.547, 8.114, 13.895], [5.286, 3.527, 12.395], [0.625, 7.615, 16.717], [1.981, 7.023, 13.112], [1.605, 5.959, 14.76], [7.791, 7.153, 18.111], [8.9, 5.702, 17.754], [9.339, 6.229, 14.59], [6.074, 7.561, 20.237], [10.452, 5.826, 16.209], [8.048, 1.884, 18.715], [8.565, 3.282, 16.523], [6.31, 3.312, 15.149], [3.338, 2.454, 17.943], [6.54, 3.973, 13.527], [7.532, 3.989, 18.198], [8.069, 2.01, 15.14], [1.215, 9.333, 18.408], [2.412, 0.431, 13.777]]}, "structure_after_r2SCAN": {"cell_angstrom": [10.5, 10.5, 29.0], "elements": "O Si O Si O O O Si Si Si Si O O O O O O O Si O O O O O O O O Si Si O O O Si Si Si Si O O O O O Si O Si Si O O Si O O O Si Si Si O O Si O O O O O O O O O O Si Si O O Si O O O Hf Hf O O O O Hf Hf O O Hf O O O Hf Hf O Hf O O O O O O Hf Hf Hf O Hf Hf O O O O O O O O O Hf Hf Hf O O O O Hf Hf O O O Hf O O Hf O Hf Hf O Hf O O O O Hf O O O O Zr O Zr O O O O Zr O Al O O O Zr O O O O Al Zr Zr O O", "tags": "00011100100010000111001100100010110000110000111000011111110011111011111012211122112222122111112111222211121111111112222122222211112121212212222211111111111111111111111", "positions_angstrom": [[5.39, 8.342, 5.747], [2.246, 3.444, 5.831], [2.34, 6.485, 7.815], [3.474, 8.696, 10.784], [9.009, 5.282, 10.436], [3.471, 8.174, 12.3], [1.194, 2.421, 5.113], [0.856, 8.887, 6.329], [8.981, 4.109, 9.35], [4.861, 2.137, 6.445], [2.404, 6.354, 6.186], [0.125, 1.775, 7.438], [7.382, 5.432, 13.22], [1.341, 10.381, 5.892], [5.27, 7.155, 8.062], [6.27, 3.005, 6.457], [5.158, 4.375, 8.306], [2.923, 2.48, 12.529], [1.054, 0.29, 10.38], [5.777, 8.451, 15.978], [3.773, 2.955, 5.538], [7.704, 4.504, 8.341], [7.03, 9.532, 18.356], [0.926, 2.359, 14.052], [3.962, 6.274, 5.817], [1.108, 8.76, 7.927], [2.656, 7.575, 9.97], [6.443, 4.4, 7.31], [5.823, 9.786, 6.36], [7.312, 9.922, 5.772], [7.814, 0.068, 10.601], [1.628, 7.661, 5.591], [4.388, 9.114, 16.293], [3.945, 3.639, 11.952], [0.986, 2.712, 8.418], [5.941, 8.342, 8.918], [6.418, 5.698, 6.318], [5.719, 9.681, 7.989], [2.496, 10.004, 10.528], [9.215, 7.136, 12.079], [4.353, 1.982, 7.996], [0.433, 1.247, 5.935], [5.031, 0.62, 5.887], [8.786, 10.09, 6.324], [8.015, 0.191, 19.085], [5.003, 8.689, 10.218], [1.161, 8.447, 13.883], [1.553, 7.498, 8.828], [9.752, 8.802, 6.061], [9.444, 0.815, 5.473], [1.853, 4.984, 5.496], [1.73, 1.444, 12.984], [10.087, 6.366, 10.947], [2.134, 9.521, 14.586], [10.218, 9.909, 9.966], [0.724, 0.898, 11.86], [8.462, 6.615, 13.458], [3.746, 3.582, 10.336], [0.121, 3.906, 9.065], [8.699, 10.322, 7.94], [7.578, 8.388, 9.283], [3.37, 4.919, 12.783], [3.954, 3.052, 15.183], [0.154, 7.068, 9.574], [1.457, 1.622, 9.523], [2.088, 3.343, 7.43], [0.919, 5.917, 11.75], [8.61, 9.742, 9.454], [4.747, 3.054, 9.158], [8.643, 2.725, 10.091], [5.938, 2.304, 9.918], [5.295, 6.881, 6.461], [8.601, 7.976, 16.693], [8.239, 0.365, 23.78], [7.911, 9.115, 21.967], [5.248, 5.647, 19.588], [7.516, 9.139, 15.473], [1.258, 7.36, 20.134], [10.68, 0.37, 23.729], [5.382, 9.121, 21.771], [6.756, 0.659, 15.458], [2.563, 0.496, 18.185], [1.549, 3.865, 22.256], [2.988, 3.863, 23.782], [5.43, 7.369, 23.729], [9.385, 5.615, 23.356], [9.288, 3.848, 19.661], [8.239, 3.865, 23.784], [2.662, 2.115, 21.968], [10.305, 1.983, 19.716], [10.496, 9.127, 19.759], [7.958, 2.487, 13.094], [5.26, 2.004, 16.172], [6.609, 0.524, 20.113], [2.989, 0.364, 23.782], [4.006, 8.659, 17.817], [1.524, 10.269, 15.924], [1.275, 0.374, 20.113], [7.911, 2.116, 21.969], [4.134, 5.614, 23.357], [4.134, 9.113, 23.356], [6.799, 3.866, 22.257], [1.255, 3.827, 20.095], [10.346, 5.599, 19.674], [2.556, 7.264, 18.5], [2.661, 9.115, 21.967], [3.99, 3.867, 19.852], [4.008, 7.4, 19.905], [9.265, 7.414, 19.435], [1.538, 4.005, 16.4], [1.195, 2.003, 18.225], [6.54, 3.847, 20.065], [9.138, 0.158, 20.348], [6.183, 2.608, 17.844], [5.149, 2.246, 19.609], [1.548, 0.365, 22.256], [9.385, 2.115, 23.357], [10.68, 3.87, 23.726], [10.634, 2.122, 21.772], [9.512, 10.001, 18.155], [8.24, 7.365, 23.781], [1.549, 7.365, 22.254], [9.384, 9.115, 23.356], [2.989, 7.363, 23.78], [10.633, 9.124, 21.77], [10.633, 5.624, 21.77], [5.37, 9.063, 19.615], [1.246, 5.614, 18.281], [9.218, -0.102, 15.368], [2.454, 3.871, 18.379], [2.661, 5.613, 21.967], [10.436, 9.2, 16.58], [6.799, 7.365, 22.256], [4.081, 0.314, 19.514], [6.798, 0.364, 22.255], [6.789, 5.71, 18.175], [7.912, 5.614, 21.97], [10.68, 7.37, 23.727], [3.743, 5.608, 18.085], [4.134, 2.114, 23.358], [5.384, 2.12, 21.773], [5.429, 3.869, 23.729], [5.43, 0.366, 23.728], [5.383, 5.623, 21.772], [2.329, 3.797, 14.525], [3.379, 8.621, 15.137], [7.331, 1.861, 11.174], [4.213, 0.223, 16.478], [7.769, 8.008, 13.945], [5.501, 3.345, 12.378], [0.892, 7.43, 16.613], [2.141, 6.811, 12.99], [1.764, 5.757, 14.645], [8.117, 6.959, 18.105], [9.236, 5.528, 17.739], [9.514, 6.046, 14.587], [6.512, 7.406, 20.094], [10.716, 5.646, 16.147], [8.471, 1.724, 18.622], [8.925, 3.143, 16.419], [6.619, 3.193, 15.139], [3.714, 2.268, 17.873], [6.77, 3.859, 13.523], [7.912, 3.789, 18.133], [8.396, 1.866, 15.058], [1.445, 9.174, 18.267], [2.584, 0.221, 13.608]]}, "run_times": ["melt and quench of 2 cells with the learned potential PET-MAD, 64 runs (167 atoms): 2,811 to 7,148 s each on 4 vCPUs (AMD EPYC, Intel Xeon).", "r²SCAN relaxation, 128 runs (167 atoms): 130 to 963 s each on 16 vCPUs (AMD EPYC, Intel Xeon).", "HSE06 single point, 4 runs (167 atoms): 444 to 1,041 s each on 16 vCPUs (AMD EPYC, Intel Xeon)."]}